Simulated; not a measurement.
{"formula": "Ba(BF4)F", "space_group": "Pmn2_1", "property": "Seebeck coefficient against doping and temperature", "of": {"carriers": "electrons"}, "method": {"name": "Boltzmann equation at a constant relaxation time, on r²SCAN's bands with spin–orbit coupling", "program": "Our DFT code and BoltzTraP2 26.3.1", "known_error": "In our only tests with gaps over 1 eV in r²SCAN, on three oxides and TiCoSb, whose gaps reach 2.2 eV, it fell short of all 14 measured coefficients, typically by a third. Our checks add no k-points between the lines that a note describes, so a value can occasionally be off by several times what they show, above all where many bands cross near an edge, as in a supercell."}, "notes": ["Each mass is that of one parabolic band with as many electrons and the same conductivity or Seebeck coefficient.", "The values without an axis are for grains of all orientations side by side.", "While one sign of carrier conducts, the coefficient depends on how the relaxation time changes with energy, and not on its length. The second set of values has scattering in proportion to the density of states, which in doped crystals missed measurements by more, nearly always falling short, and sometimes had the wrong sign.", "Doping only moves the Fermi level in the static crystal's bands, which is crude at 10²¹ per cm³. Phonon drag and polarons are left out, and whether the crystal can be so doped or so heated isn't calculated.", "The remaining notes are on the crystal's structure and ground state.", "The gap of a halide in r²SCAN is typically 25 to 35% too narrow, by our tests."], "caution": "Some of these results are doubtful; see the notes after them.", "structure": {"cell": {"a": 4.984, "b": 8.501, "c": 4.483}, "sites": [["Ba", "2a", 0, 0.1609, 0], ["B", "2a", 0, 0.6393, 0.095], ["F", "2a", 0, 0.4857, -0.0013], ["F", "2a", 0, 0.6511, 0.4054], ["F", "2a", 0, 0.9826, 0.4974], ["F", "4b", 0.2286, 0.7204, 0.9887]], "relaxed_in": "r²SCAN", "starting_structure": "a calculated one, made by putting other elements into a structure from the Materials Project or the Crystallography Open Database and relaxing it with the learned potential PET-OMat"}, "values": {"net_doping_per_cm3": [1e+18, 1e+19, 1e+20, 1e+21], "seebeck_coefficient_microvolt_per_K": {"300 K": [-428, -235, -81, -37], "600 K": [-519, -323, -145, -67], "900 K": [-583, -386, -202, -97]}, "seebeck_coefficient_with_scattering_by_density_of_states_microvolt_per_K": {"300 K": [-382, -192, -52, 72], "600 K": [-468, -272, -98, 48], "900 K": [-520, -322, -136, 20]}, "seebeck_coefficient_by_axis_microvolt_per_K": {"a": {"300 K": [-428, -235, -81, -37], "600 K": [-519, -323, -145, -69], "900 K": [-584, -387, -204, -101]}, "b": {"300 K": [-428, -236, -82, -38], "600 K": [-520, -324, -146, -65], "900 K": [-584, -387, -203, -92]}, "c": {"300 K": [-427, -234, -80, -37], "600 K": [-517, -321, -143, -68], "900 K": [-581, -384, -200, -97]}}, "conductivity_over_relaxation_time_1e18_per_ohm_m_s": {"300 K": [0.046, 0.46, 4.4, 27], "600 K": [0.044, 0.43, 4.2, 25], "900 K": [0.039, 0.39, 3.6, 22]}, "conductivity_over_relaxation_time_by_axis_1e18_per_ohm_m_s": {"a": {"300 K": [0.048, 0.47, 4.5, 29], "600 K": [0.045, 0.45, 4.3, 26], "900 K": [0.04, 0.4, 3.8, 23]}, "b": {"300 K": [0.049, 0.49, 4.7, 31], "600 K": [0.047, 0.47, 4.5, 28], "900 K": [0.042, 0.42, 3.9, 24]}, "c": {"300 K": [0.041, 0.41, 3.8, 23], "600 K": [0.039, 0.38, 3.6, 21], "900 K": [0.034, 0.34, 3.1, 18]}}, "fermi_level_above_the_conduction_band_bottom_eV": {"300 K": [-0.06, 0.0, 0.12, 0.43], "600 K": [-0.18, -0.06, 0.1, 0.4], "900 K": [-0.33, -0.15, 0.06, 0.35]}, "conductivity_mass_in_electron_masses": {"300 K": [0.61, 0.62, 0.65, 1.0], "600 K": [0.65, 0.65, 0.68, 1.1], "900 K": [0.73, 0.73, 0.78, 1.3]}, "seebeck_mass_in_electron_masses": {"300 K": [0.6, 0.6, 0.61, 1.2], "600 K": [0.61, 0.61, 0.62, 1.2], "900 K": [0.67, 0.67, 0.7, 1.2]}, "highest_power_factor_over_relaxation_time_1e10_W_per_m_K2_s": {"300 K": 3.8, "600 K": 11, "900 K": 20}, "doping_at_that_power_factor_per_cm3": {"300 K": 1e+21, "600 K": 1e+21, "900 K": 1e+21}, "seebeck_coefficient_at_that_power_factor_microvolt_per_K": {"300 K": -37, "600 K": -67, "900 K": -97}, "with_a_coefficient_of_at_least_100_microvolt_per_K": {"highest_power_factor_over_relaxation_time_1e10_W_per_m_K2_s": {"300 K": 3.2, "600 K": 8.7, "900 K": 20}, "doping_at_that_power_factor_per_cm3": {"300 K": 4e+19, "600 K": 1e+20, "900 K": 9e+20}, "seebeck_coefficient_at_that_power_factor_microvolt_per_K": {"300 K": -131, "600 K": -135, "900 K": -100}}, "gap_of_these_bands_eV": 8.69}, "ground_state": {"method": "r²SCAN", "program": "our DFT code", "energy_above_hull_meV_per_atom": 0, "magnetic_order": "none"}, "notes_on_the_results": {"notes": ["The bands have a gap of 8.69 eV, against a gap of 8.70 eV without spin–orbit coupling.", "Within 0.3 eV of their bottom, the conduction bands have minima at Γ (one valley).", "The sums count the calculated bands' states within 1.2 eV of the band edges, with BoltzTraP2's limit on the Fermi function's argument (fd._FD_XMAX) set to 60. For the second set, our script finds the mean squared velocity at each energy in bins of 0.005 meV, on up to eight randomly shifted k-meshes.", "BoltzTraP2 interpolated the bands from 337 k-points that symmetry leaves distinct, and misses further points near the edges by about 1 meV. The crystal's lattice planes lie up to 8.5 Å apart, so each k-point near a band edge was put on a line of 12 across the zone, at right angles to those planes. As a check, the sums were repeated with lines of half as many, and with a Fourier series that is smoother from one line to the next, each time with other random shifts. That changes the given tables of Seebeck coefficients and conductivities by 1% or less, with a coefficient's size taken as at least 86 μV/K and at most 500.", "The highest power factor is sought among the dopings of 10¹⁷ to 10²¹ per cm³ that give the coefficient the carriers' own sign, and leave the Fermi level within 0.5 eV of the gap. At 300, 600 and 900 K it is still rising at one of those limits. At 300, 600 and 900 K its coefficient is under 100 μV/K in size, so the carriers' own conduction of heat would leave a poor thermoelectric.", "The remaining notes are on the crystal's structure and ground state.", "An estimate puts this formula's other structure higher. It rests on a stored DFT result in VASP's r²SCAN, shifted by a fit to the scale of our DFT code's r²SCAN. Only the shift depends on a structure that a learned potential relaxed."]}, "run_times": {"this_property": ["Our DFT code, r²SCAN+SOC single point with band energies, 3 runs (14 atoms, 48 k-points): from 13 s (bands at 25 k-points) to 31 s (bands at 69 k-points) on 16 vCPUs (AMD EPYC), summing to 64 s.", "Our DFT code, r²SCAN+SOC single point with band energies (14 atoms, 48 k-points, bands at 239 k-points): 2.8 min on 16 vCPUs (Intel Xeon).", "BoltzTraP2, band interpolation and Boltzmann transport, 3 runs (14 atoms, 32 bands): from 92 s to 2.2 min (both of those: 337 irreducible k-points) on 4 vCPUs (AMD EPYC), summing to 5.6 min.", "BoltzTraP2, band interpolation and search for valleys (14 atoms, 32 bands, 104 irreducible k-points): 3 s on 4 vCPUs (AMD EPYC).", "Together these used 84 vCPU-minutes."]}}